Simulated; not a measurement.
{"formula": "Ni2Ga2Si", "space_group": "P-3m1", "property": "electric field gradients and quadrupole couplings", "method": {"name": "r²SCAN", "program": "our DFT code", "known_error": "In our tests on 74 crystals, 83 quadrupole couplings of various elements lay typically 10% from the measured ones, and within 25% four times in five, though small ones can be far off."}, "notes": ["The gradients are for atoms at rest. Vzz is the tensor's principal value of largest size. A coupling is the size of eQVzz/h, for the isotope's tabulated quadrupole moment Q (Stone, IAEA, INDC(NDS)-0833, 2021).", "The gradient at Ni is less sure than the known error says. In our repeats of gradients over 0.3 × 10²¹ V/m² that passed our other checks, our DFT code's and VASP's sizes differed by over a quarter at 17 of 48 sites of Ni and 12 of 44 of Ir, against 4% of all others."], "caution": "Some of these results are doubtful; see the notes after them.", "structure": {"cell": {"a": 3.92, "c": 4.888}, "sites": [["Ni", "2d", "1/3", "2/3", 0.1392], ["Ga", "2d", "1/3", "2/3", 0.6381], ["Si", "1a", 0, 0, 0]], "relaxed_in": "r²SCAN", "starting_structure": "a calculated one from the Alexandria database"}, "values": {"sites": {"Ni": {"Vzz_1e21_V_per_m2": 0.36, "asymmetry": 0.0, "isotope": "61Ni", "quadrupole_coupling_size_MHz": 1.4, "highest_NQR_line_MHz": 0.698}, "Ga": {"Vzz_1e21_V_per_m2": -5.09, "asymmetry": 0.0, "Vzz_axis": "along c (towards a neighbouring Ni)", "isotope": "69Ga", "quadrupole_coupling_size_MHz": 21.0, "highest_NQR_line_MHz": 10.5}, "Si": {"Vzz_1e21_V_per_m2": 5.62, "asymmetry": 0.0}}}, "ground_state": {"method": "r²SCAN", "program": "our DFT code", "energy_above_hull_meV_per_atom": 22, "magnetic_order": "none"}, "notes_on_the_results": {"notes": ["By Löwdin's projections, Ga's p orbital along the axis of Vzz holds 0.86 electrons, and the two across it 0.73 each on average. These counts move charge from anions to cations, so they compare only between sites with like neighbours, and to about 0.03 electron. In our tests an imbalance of under 0.2 electron followed the gradient poorly.", "At Ni and Si, a coarser mesh of k-points may change the gradient by up to a quarter, or by 0.04 × 10²¹ V/m² where it is small."]}, "run_times": {"this_property": ["Our DFT code, r²SCAN single point with electric field gradients (5 atoms, 6,174 k-points): 9 s on 16 vCPUs (AMD EPYC).", "Our DFT code, r²SCAN single point with electric field gradients (5 atoms, 3,328 k-points): 17 s on 4 vCPUs (AMD EPYC).", "Our DFT code, r²SCAN single point (5 atoms, 1,690 k-points): 12 s on 4 vCPUs (AMD EPYC).", "Together these used 4.3 vCPU-minutes."]}}